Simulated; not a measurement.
{"material": "ScP on Ge(111)", "family": "metallic compounds on silicon and germanium", "design": {"semiconductor": "Ge", "face": "(111)", "contact": "ScP"}, "name": "ScP on Ge(111)", "semiconductor": "Ge", "semiconductor_face": "(111)", "contact": "ScP", "contact_structure": "relaxed from COD 2310238", "contact_space_group": "Fm-3m", "spin": "none, so any magnetic order is left out", "terminating_element": null, "segregated_element": null, "method": "Periodic cells of alternating semiconductor and contact, each with two interfaces and its own orientation of the contact, which takes the strain. The learned potential PET-MAD chose each cell's endings and arrangement. Our DFT code then relaxed all but the semiconductor's middle in r²SCAN (PAW, 480 eV). A barrier joins r²SCAN's Fermi level to the bulk's HSE06 band edges through the electrostatic potential in that middle, with spin–orbit coupling in the valence edge. It and the interface energy are means of the cell's two interfaces. The interface energy is against the bulk semiconductor and the strained contact, whose strain energy is the learned potential's, at the chemical potentials given, which are in the middle of any range that is left free, and against the pure element for any added atoms. That with no reservoir has each cell at the potentials that favour it least, of those that the two crystals allow. A relaxation has settled once its forces are under 0.12 eV/Å and the next step promises under 0.03 eV, or once they are under 0.35 eV/Å and two steps have gained under 0.03 eV.", "check_against_measurements": {"summary": "This method failed its comparison with measurements on such contacts. Against published barriers of 12 compound contacts on Si and Ge, half of them sputtered nitrides and most with one reading, it was 0.30 eV off (root mean square). The difference between two contacts was 0.36 eV off, which is worse than the 0.26 eV of predicting none, and had the right sign in only 7 of 18 pairs that differ by 0.2 eV or more. Three of the nitrides, including the worst miss, had an amorphous layer at the interface, which the calculation lacks, but it fails without them too. SiGe and interface energies are unchecked. So these values are this method's, and aren't known to be a real contact's.", "properties": {}}, "known_limit": "In the comparison with measurements, six of the seven contacts on Ge whose electron barriers were calculated under 0.35 eV measure 0.49 to 0.60 eV. So a low calculated electron barrier on Ge, or a high one for holes, is probably not a real contact's.", "notes": ["every interface is clean and at 0 K; the search lets the outer 3 to 4 Å of each crystal mix, which for a reactive metal can take up most or all of the contact, as that may be only 11 Å thick", "the search is short and can miss the lowest arrangement, and the barriers have no image lowering or band bending", "the k-mesh is shifted to leave out the zone's centre, so states at a band's very edge aren't sampled; a negative barrier means that the Fermi level lies in the band, and its size is rough", "VASP supplied the band edges' small steps from the k-mesh to the true extrema, and the spin–orbit shift"], "caution": "Some of these results are doubtful; see the notes after them.", "electron_barrier_eV": 0.16, "hole_barrier_eV": 0.49, "hse06_band_gap_eV": 0.65, "interface_energy_J_per_m2": 0.26, "interface_energy_with_no_reservoir_J_per_m2": 1.24, "values_are": "means over the cells", "cells_without_a_result": 0, "barrier_standard_error_eV": 0.1, "barrier_standard_error_is": "from the 0.14 eV by which such a contact's cells usually scatter", "chemical_potentials_against_the_elements_eV": {"Ge": 0.0, "Sc": -1.71, "P": -1.71}, "cells": [{"contact_face": "(111)", "contact_strains_percent": [6.7, 6.7], "area_angstrom2": 41.8, "formula": "Ge48P12Sc15", "electron_barrier_eV": 0.07, "hole_barrier_eV": 0.59, "interface_energy_J_per_m2": 0.12, "k_mesh": [4, 4, 1], "largest_force_eV_per_angstrom": 0.035, "relaxation_settled": true, "thickest_mixed_layer_angstrom": 0.0, "contact_atoms": 27, "contact_atoms_over_3.6_angstrom_from_the_semiconductors": 21, "structure_from_the_learned_potential": {"lattice_angstrom": [[0.0, 6.951, 0.0], [-6.02, -3.476, 0.0], [-2.022, 1.155, 39.485]], "species": ["Sc", "Sc", "Sc", "P", "P", "P", "Sc", "Sc", "Sc", "Ge", "Ge", "Ge", "Ge", "Ge", "Ge", "Ge", "Ge", "Ge", "Ge", "Ge", "Ge", "Ge", "Ge", "Ge", "Ge", "Ge", "Ge", "Ge", "Ge", "Ge", "Ge", "Ge", "Ge", "Ge", "Ge", "Ge", "Ge", "Ge", "Ge", "Ge", "Ge", "Ge", "Ge", "Ge", "Ge", "Ge", "Ge", "Ge", "Ge", "Ge", "Ge", "Ge", "Ge", "Ge", "Ge", "Ge", "Ge", "Sc", "Sc", "Sc", "P", "P", "P", "Sc", "Sc", "Sc", "P", "P", "P", "Sc", "Sc", "Sc", "P", "P", "P"], "cartesian_positions_angstrom": [[-6.008, -1.164, -16.81], [-1.995, 5.787, -16.81], [-4.002, 2.312, -16.81], [-6.01, 1.155, -15.274], [-1.997, 1.155, -15.274], [-4.003, 4.63, -15.274], [-1.995, 3.47, -13.948], [-4.002, -0.005, -13.948], [-6.008, 3.47, -13.948], [-4.001, 2.318, -12.067], [-6.008, -1.158, -12.067], [-1.995, 5.793, -12.067], [-4.002, 0.002, -11.064], [-1.995, 3.478, -11.064], [-6.008, 3.478, -11.064], [-1.999, 3.474, -8.612], [-6.012, 3.474, -8.612], [-4.006, -0.002, -8.612], [-2.0, 1.157, -7.793], [-4.006, 4.632, -7.793], [-6.013, 1.156, -7.793], [-2.007, 1.158, -5.325], [-4.013, -2.317, -5.325], [0.0, 4.634, -5.325], [0.0, 2.317, -4.506], [-2.007, 5.793, -4.506], [-4.013, 2.317, -4.506], [0.0, 2.317, -2.048], [-2.007, -1.158, -2.048], [-4.013, 2.317, -2.048], [-4.013, 0.0, -1.229], [0.0, 6.951, -1.229], [-2.007, 3.476, -1.229], [-4.013, 0.0, 1.229], [0.0, 0.0, 1.229], [-2.007, 3.476, 1.229], [-2.007, 1.158, 2.048], [-4.013, 4.634, 2.048], [0.0, 4.634, 2.048], [-2.007, 1.158, 4.506], [-4.013, -2.317, 4.506], [0.0, 4.634, 4.506], [0.0, 2.317, 5.325], [-2.007, 5.793, 5.325], [-4.013, 2.317, 5.325], [-2.011, -1.158, 7.792], [-4.018, 2.318, 7.792], [-6.025, -1.158, 7.792], [-2.012, 3.476, 8.61], [-6.026, -3.475, 8.61], [-4.019, 0.001, 8.61], [-2.021, 3.48, 11.063], [-0.015, 0.004, 11.064], [-4.028, 0.004, 11.064], [-0.016, 4.636, 12.06], [-4.029, -2.315, 12.06], [-2.022, 1.16, 12.06], [-2.018, 3.47, 13.946], [-6.031, -3.481, 13.946], [-4.025, -0.005, 13.946], [-2.018, -1.162, 15.271], [-6.032, -1.162, 15.271], [-4.025, 2.314, 15.271], [-2.015, 1.152, 16.805], [-6.028, 1.152, 16.805], [-4.021, -2.324, 16.805], [-4.022, -0.005, 18.261], [-6.028, -3.48, 18.261], [-2.015, 3.471, 18.261], [-2.012, -1.167, 19.74], [-4.018, 2.309, 19.74], [-6.025, -1.167, 19.74], [-6.026, 1.152, 21.22], [-2.013, 1.152, 21.22], [-4.02, -2.324, 21.22]]}, "structure_relaxed_in_r2scan": {"lattice_angstrom": [[0.0, 6.951, 0.0], [-6.02, -3.476, 0.0], [-1.997, 1.141, 39.334]], "species": ["Sc", "Sc", "Sc", "P", "P", "P", "Sc", "Sc", "Sc", "Ge", "Ge", "Ge", "Ge", "Ge", "Ge", "Ge", "Ge", "Ge", "Ge", "Ge", "Ge", "Ge", "Ge", "Ge", "Ge", "Ge", "Ge", "Ge", "Ge", "Ge", "Ge", "Ge", "Ge", "Ge", "Ge", "Ge", "Ge", "Ge", "Ge", "Ge", "Ge", "Ge", "Ge", "Ge", "Ge", "Ge", "Ge", "Ge", "Ge", "Ge", "Ge", "Ge", "Ge", "Ge", "Ge", "Ge", "Ge", "Sc", "Sc", "Sc", "P", "P", "P", "Sc", "Sc", "Sc", "P", "P", "P", "Sc", "Sc", "Sc", "P", "P", "P"], "cartesian_positions_angstrom": [[-6.014, -1.159, -16.799], [-2.001, 5.792, -16.799], [-4.007, 2.317, -16.799], [-6.008, 1.155, -15.238], [-1.994, 1.155, -15.238], [-4.001, 4.631, -15.238], [-1.988, 3.468, -13.986], [-3.995, -0.007, -13.986], [-6.001, 3.468, -13.986], [-4.005, 2.315, -12.045], [-6.011, -1.161, -12.045], [-1.998, 5.791, -12.045], [-3.995, -0.008, -11.046], [-1.988, 3.468, -11.046], [-6.001, 3.468, -11.046], [-2.008, 3.478, -8.598], [-6.022, 3.478, -8.598], [-4.015, 0.003, -8.598], [-1.999, 1.156, -7.788], [-4.005, 4.631, -7.788], [-6.012, 1.156, -7.788], [-2.007, 1.158, -5.325], [-4.013, -2.317, -5.325], [0.0, 4.634, -5.325], [0.0, 2.317, -4.506], [-2.007, 5.793, -4.506], [-4.013, 2.317, -4.506], [0.0, 2.317, -2.048], [-2.007, -1.158, -2.048], [-4.013, 2.317, -2.048], [-4.013, 0.0, -1.229], [0.0, 6.951, -1.229], [-2.007, 3.476, -1.229], [-4.013, 0.0, 1.229], [0.0, 0.0, 1.229], [-2.007, 3.476, 1.229], [-2.007, 1.158, 2.048], [-4.013, 4.634, 2.048], [0.0, 4.634, 2.048], [-2.007, 1.158, 4.506], [-4.013, -2.317, 4.506], [0.0, 4.634, 4.506], [0.0, 2.317, 5.325], [-2.007, 5.793, 5.325], [-4.013, 2.317, 5.325], [-2.016, -1.156, 7.79], [-4.023, 2.32, 7.79], [-6.03, -1.156, 7.79], [-2.007, 3.472, 8.603], [-6.02, -3.479, 8.603], [-4.013, -0.003, 8.603], [-2.028, 3.483, 11.054], [-0.022, 0.007, 11.054], [-4.035, 0.007, 11.054], [-0.012, 4.635, 12.055], [-4.025, -2.316, 12.055], [-2.018, 1.159, 12.055], [-2.029, 3.481, 14.002], [-6.042, -3.47, 14.002], [-4.036, 0.005, 14.002], [-2.023, -1.157, 15.26], [-6.036, -1.157, 15.26], [-4.029, 2.319, 15.259], [-2.019, 1.157, 16.825], [-6.032, 1.157, 16.825], [-4.025, -2.319, 16.825], [-4.02, -0.004, 18.217], [-6.027, -3.48, 18.217], [-2.014, 3.471, 18.217], [-2.007, -1.168, 19.685], [-4.013, 2.308, 19.685], [-6.02, -1.168, 19.685], [-6.011, 1.145, 21.152], [-1.998, 1.145, 21.152], [-4.004, -2.331, 21.152]]}}, {"contact_face": "(111)", "contact_strains_percent": [6.7, 6.7], "area_angstrom2": 41.8, "formula": "Ge48P12Sc15", "electron_barrier_eV": 0.26, "hole_barrier_eV": 0.4, "interface_energy_J_per_m2": 0.39, "k_mesh": [4, 4, 1], "largest_force_eV_per_angstrom": 0.038, "relaxation_settled": true, "thickest_mixed_layer_angstrom": 0.0, "contact_atoms": 27, "contact_atoms_over_3.6_angstrom_from_the_semiconductors": 21, "structure_from_the_learned_potential": {"lattice_angstrom": [[0.0, 6.951, 0.0], [-6.02, -3.476, 0.0], [-2.034, -3.498, 39.455]], "species": ["Sc", "Sc", "Sc", "P", "P", "P", "Sc", "Sc", "Sc", "Ge", "Ge", "Ge", "Ge", "Ge", "Ge", "Ge", "Ge", "Ge", "Ge", "Ge", "Ge", "Ge", "Ge", "Ge", "Ge", "Ge", "Ge", "Ge", "Ge", "Ge", "Ge", "Ge", "Ge", "Ge", "Ge", "Ge", "Ge", "Ge", "Ge", "Ge", "Ge", "Ge", "Ge", "Ge", "Ge", "Ge", "Ge", "Ge", "Ge", "Ge", "Ge", "Ge", "Ge", "Ge", "Ge", "Ge", "Ge", "Sc", "Sc", "Sc", "P", "P", "P", "Sc", "Sc", "Sc", "P", "P", "P", "Sc", "Sc", "Sc", "P", "P", "P"], "cartesian_positions_angstrom": [[-1.995, 5.793, -16.796], [-4.001, 2.318, -16.796], [0.012, 2.318, -16.796], [-1.998, 3.476, -15.246], [0.008, 6.952, -15.246], [-4.005, 0.001, -15.246], [0.009, 4.635, -13.933], [-4.004, 4.635, -13.933], [-1.997, 1.159, -13.933], [-1.998, 5.792, -12.065], [-6.011, -1.159, -12.065], [-4.004, 2.316, -12.065], [-1.997, 3.476, -11.092], [-4.003, 0.0, -11.092], [-6.01, 3.476, -11.092], [-2.001, 3.474, -8.617], [-4.007, -0.002, -8.617], [-6.015, 3.473, -8.616], [-4.009, 4.632, -7.793], [-2.001, 1.156, -7.793], [-6.015, 1.156, -7.793], [-2.007, 1.158, -5.325], [-4.013, -2.317, -5.325], [0.0, 4.634, -5.325], [0.0, 2.317, -4.506], [-2.007, 5.793, -4.506], [-4.013, 2.317, -4.506], [0.0, 2.317, -2.048], [-2.007, -1.158, -2.048], [-4.013, 2.317, -2.048], [-4.013, 0.0, -1.229], [0.0, 6.951, -1.229], [-2.007, 3.476, -1.229], [-4.013, 0.0, 1.229], [0.0, 0.0, 1.229], [-2.007, 3.476, 1.229], [-2.007, 1.158, 2.048], [-4.013, 4.634, 2.048], [0.0, 4.634, 2.048], [-2.007, 1.158, 4.506], [-4.013, -2.317, 4.506], [0.0, 4.634, 4.506], [0.0, 2.317, 5.325], [-2.007, 5.793, 5.325], [-4.013, 2.317, 5.325], [-4.019, 2.317, 7.792], [-6.026, -1.158, 7.792], [-2.013, 5.793, 7.792], [-4.02, -0.0, 8.615], [-6.026, 3.475, 8.615], [-2.013, 3.476, 8.615], [-2.019, 3.473, 11.091], [-0.013, 6.949, 11.091], [-4.026, -0.003, 11.091], [-2.021, 1.155, 12.064], [-0.014, 4.631, 12.064], [-4.028, 4.631, 12.064], [-2.028, 5.78, 13.937], [-0.021, 2.305, 13.937], [-4.035, 2.305, 13.937], [-0.02, 6.939, 15.254], [-2.027, 3.463, 15.254], [-4.034, -0.012, 15.254], [-4.03, 4.618, 16.798], [-2.023, 1.142, 16.798], [-0.017, 4.618, 16.798], [-0.018, 2.3, 18.251], [-4.031, 2.3, 18.251], [-2.025, 5.776, 18.251], [-4.028, -0.019, 19.729], [-2.022, 3.456, 19.729], [-0.015, 6.932, 19.729], [-2.024, 1.139, 21.212], [-0.018, 4.614, 21.212], [-4.031, 4.614, 21.212]]}, "structure_relaxed_in_r2scan": {"lattice_angstrom": [[0.0, 6.951, 0.0], [-6.02, -3.476, 0.0], [-2.064, -3.474, 39.373]], "species": ["Sc", "Sc", "Sc", "P", "P", "P", "Sc", "Sc", "Sc", "Ge", "Ge", "Ge", "Ge", "Ge", "Ge", "Ge", "Ge", "Ge", "Ge", "Ge", "Ge", "Ge", "Ge", "Ge", "Ge", "Ge", "Ge", "Ge", "Ge", "Ge", "Ge", "Ge", "Ge", "Ge", "Ge", "Ge", "Ge", "Ge", "Ge", "Ge", "Ge", "Ge", "Ge", "Ge", "Ge", "Ge", "Ge", "Ge", "Ge", "Ge", "Ge", "Ge", "Ge", "Ge", "Ge", "Ge", "Ge", "Sc", "Sc", "Sc", "P", "P", "P", "Sc", "Sc", "Sc", "P", "P", "P", "Sc", "Sc", "Sc", "P", "P", "P"], "cartesian_positions_angstrom": [[-1.986, 5.786, -16.828], [-3.992, 2.311, -16.828], [0.021, 2.311, -16.828], [-1.992, 3.474, -15.256], [0.014, 6.949, -15.256], [-3.999, -0.002, -15.256], [0.015, 4.631, -14.003], [-3.998, 4.631, -14.003], [-1.992, 1.156, -14.003], [-2.012, 5.799, -12.047], [-6.025, -1.152, -12.047], [-4.019, 2.324, -12.047], [-2.005, 3.478, -11.069], [-4.011, 0.002, -11.069], [-6.018, 3.478, -11.069], [-2.013, 3.48, -8.597], [-4.02, 0.005, -8.597], [-6.026, 3.48, -8.597], [-4.01, 4.633, -7.786], [-2.003, 1.157, -7.786], [-6.016, 1.157, -7.786], [-2.007, 1.158, -5.325], [-4.013, -2.317, -5.325], [0.0, 4.634, -5.325], [0.0, 2.317, -4.506], [-2.007, 5.793, -4.506], [-4.013, 2.317, -4.506], [0.0, 2.317, -2.048], [-2.007, -1.158, -2.048], [-4.013, 2.317, -2.048], [-4.013, 0.0, -1.229], [0.0, 6.951, -1.229], [-2.007, 3.476, -1.229], [-4.013, 0.0, 1.229], [0.0, 0.0, 1.229], [-2.007, 3.476, 1.229], [-2.007, 1.158, 2.048], [-4.013, 4.634, 2.048], [0.0, 4.634, 2.048], [-2.007, 1.158, 4.506], [-4.013, -2.317, 4.506], [0.0, 4.634, 4.506], [0.0, 2.317, 5.325], [-2.007, 5.793, 5.325], [-4.013, 2.317, 5.325], [-4.019, 2.316, 7.788], [-6.025, -1.16, 7.788], [-2.012, 5.792, 7.788], [-4.009, -0.008, 8.602], [-6.016, 3.468, 8.602], [-2.002, 3.468, 8.602], [-2.011, 3.467, 11.075], [-0.004, 6.942, 11.075], [-4.018, -0.009, 11.075], [-2.004, 1.145, 12.055], [0.003, 4.62, 12.055], [-4.011, 4.62, 12.055], [-2.022, 5.78, 14.015], [-0.015, 2.304, 14.015], [-4.029, 2.304, 14.015], [-0.014, 6.938, 15.271], [-2.02, 3.462, 15.271], [-4.027, -0.013, 15.271], [-4.033, 4.622, 16.846], [-2.026, 1.146, 16.846], [-0.019, 4.622, 16.846], [-0.021, 2.306, 18.232], [-4.035, 2.306, 18.232], [-2.028, 5.781, 18.232], [-4.039, -0.01, 19.698], [-2.033, 3.466, 19.698], [-0.026, 6.941, 19.698], [-2.038, 1.152, 21.165], [-0.032, 4.628, 21.165], [-4.045, 4.628, 21.165]]}}], "notes_on_the_results": {"notes": ["at electron barriers under 0.28 eV the Fermi level is inside r²SCAN's own conduction band, whose electrons may hold the barrier up", "the search could add or remove atoms at the chemical potentials given, as if from a reservoir, and the interface energy includes what that gained; had the two crystals been their only source, with pure elements left over, the same cells would give 1.24 J/m², or less if those elements reacted in turn"]}, "run_times": ["structure search with the learned potential PET-MAD, 3 runs (75 to 189 atoms): 313 to 781 s each on 16 vCPUs (AMD EPYC).", "r²SCAN relaxation in our DFT code, 2 runs (75 atoms): 34 to 52 s each on 16 vCPUs (AMD EPYC).", "r²SCAN single point in our DFT code (75 atoms): 131 s on 16 vCPUs (AMD EPYC).", "r²SCAN single point in our DFT code (75 atoms): 100 s on 16 vCPUs (Intel Xeon)."]}